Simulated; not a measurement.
{"formula": "HfAl2", "space_group": "P6_3/mmc", "property": "cell", "units": {"volume": "Å³ per atom", "a": "Å", "c": "Å"}, "notes": ["A calculated cell leaves out zero-point and thermal expansion, unless its method names them.", "The starting structure is a calculated one from the Materials Project, with 12 atoms in the primitive cell.", "A method without structure_from relaxed the crystal itself. Its time sums all of its runs on this crystal, with any search of magnetic orders. A method with structure_from starts from that ground state, whose runs its time leaves out, and so does one with relaxed_again_from, which then relaxes the crystal by its own method. Runs on elements and free atoms, which many crystals share, are mostly left out too. Machines differ, so like runs' times can differ severalfold. K-points are counted before symmetry."], "calculated": {"learned potentials": [{"method": "MACE-MPA-0 (a learned potential that was trained on PBE), at its own relaxed structure and not DFT's", "program": "UPET 0.3.1; MACE 0.3.16; ASE 3.30", "calculation": "a look by learned potentials", "values": {"volume": 17.38}, "vCPU_hours": 0.43, "longest_run": "The learned potentials MACE-MPA-0, PET-MAD, PET-OMat and PET-OMATPES, relaxation in each (10 atoms): 32 s on 4 vCPUs (AMD EPYC)", "time_is_shared_with": ["PET-MAD", "PET-OMATPES", "PET-OMat"]}, {"method": "PET-MAD (a learned potential that was trained on r²SCAN), at its own relaxed structure and not DFT's", "program": "UPET 0.3.1; MACE 0.3.16; ASE 3.30", "calculation": "a look by learned potentials", "values": {"volume": 16.96}, "vCPU_hours": 0.43, "longest_run": "The learned potentials MACE-MPA-0, PET-MAD, PET-OMat and PET-OMATPES, relaxation in each (10 atoms): 32 s on 4 vCPUs (AMD EPYC)", "time_is_shared_with": ["PET-OMATPES", "PET-OMat", "MACE-MPA-0"]}, {"method": "PET-OMat (a learned potential that was trained on PBE), at its own relaxed structure and not DFT's", "program": "UPET 0.3.1; MACE 0.3.16; ASE 3.30", "calculation": "a look by learned potentials", "values": {"volume": 17.3}, "vCPU_hours": 0.43, "longest_run": "The learned potentials MACE-MPA-0, PET-MAD, PET-OMat and PET-OMATPES, relaxation in each (10 atoms): 32 s on 4 vCPUs (AMD EPYC)", "time_is_shared_with": ["PET-MAD", "PET-OMATPES", "MACE-MPA-0"]}, {"method": "PET-OMATPES (a learned potential that was trained on r²SCAN), at its own relaxed structure and not DFT's", "program": "UPET 0.3.1; MACE 0.3.16; ASE 3.30", "calculation": "a look by learned potentials", "values": {"volume": 17.03}, "vCPU_hours": 0.43, "longest_run": "The learned potentials MACE-MPA-0, PET-MAD, PET-OMat and PET-OMATPES, relaxation in each (10 atoms): 32 s on 4 vCPUs (AMD EPYC)", "time_is_shared_with": ["PET-MAD", "PET-OMat", "MACE-MPA-0"]}], "the local density approximation": [{"method": "LDA", "program": "our DFT code", "values": {"volume": 16.46, "a": 5.166, "c": 8.546}, "vCPU_hours": 0.16, "longest_run": "Our DFT code, LDA single point (12 atoms, 600 k-points): 39 s on 4 vCPUs (Intel Xeon)"}], "GGAs": [{"method": "AM05", "program": "VASP 6.6.1", "values": {"volume": 16.91, "a": 5.213, "c": 8.624}}, {"method": "BLYP", "program": "our DFT code", "values": {"volume": 17.79, "a": 5.296, "c": 8.792}, "vCPU_hours": 0.16, "longest_run": "Our DFT code, BLYP relaxation (12 atoms, 245 k-points, 5 steps): 43 s on 4 vCPUs (Intel Xeon)"}, {"method": "PBE", "program": "VASP 6.6.1", "values": {"volume": 17.34, "a": 5.254, "c": 8.705}}, {"method": "PBE", "program": "our DFT code", "values": {"volume": 17.35, "a": 5.256, "c": 8.701}, "vCPU_hours": 0.13, "longest_run": "Our DFT code, PBE single point with band energies (12 atoms, 320 k-points, bands at 125 k-points): 34 s on 4 vCPUs (AMD EPYC)"}, {"method": "PBEsol", "program": "our DFT code", "values": {"volume": 16.92, "a": 5.213, "c": 8.625}, "vCPU_hours": 0.16, "longest_run": "Our DFT code, PBEsol single point (12 atoms, 600 k-points): 42 s on 4 vCPUs (Intel Xeon)"}, {"method": "PBEsol", "program": "VASP 6.6.1", "values": {"volume": 16.93, "a": 5.213, "c": 8.63}}, {"method": "revPBE", "program": "our DFT code", "values": {"volume": 17.62, "a": 5.283, "c": 8.747}, "vCPU_hours": 0.15, "longest_run": "Our DFT code, revPBE single point with band energies (12 atoms, 320 k-points, bands at 112 k-points): 28 s on 4 vCPUs (AMD EPYC)"}, {"method": "RPBE", "program": "our DFT code", "values": {"volume": 17.71, "a": 5.292, "c": 8.763}, "vCPU_hours": 0.16, "longest_run": "Our DFT code, RPBE single point (12 atoms, 600 k-points): 42 s on 4 vCPUs (Intel Xeon)"}], "GGAs with dispersion forces": [{"method": "BEEF-vdW", "program": "VASP 6.6.1", "values": {"volume": 17.26, "a": 5.247, "c": 8.688}}, {"method": "optB86b-vdW", "program": "VASP 6.6.1", "values": {"volume": 17.1, "a": 5.23, "c": 8.663}}, {"method": "optB88-vdW", "program": "VASP 6.6.1", "values": {"volume": 17.22, "a": 5.24, "c": 8.691}}, {"method": "PBE+D3", "program": "our DFT code", "values": {"volume": 16.79, "a": 5.2, "c": 8.602}, "vCPU_hours": 0.13, "longest_run": "Our DFT code, PBE+D3 single point with band energies (12 atoms, 320 k-points, bands at 125 k-points): 33 s on 4 vCPUs (AMD EPYC)"}, {"method": "rev-vdW-DF2", "program": "VASP 6.6.1", "values": {"volume": 17.11, "a": 5.23, "c": 8.667}}, {"method": "revPBE+D3", "program": "our DFT code", "values": {"volume": 16.59, "a": 5.181, "c": 8.563}, "vCPU_hours": 0.19, "longest_run": "Our DFT code, revPBE+D3 single point with band energies (12 atoms, 320 k-points, bands at 125 k-points): 29 s on 4 vCPUs (AMD EPYC)"}, {"method": "rVV10", "program": "VASP 6.6.1", "values": {"volume": 17.33, "a": 5.252, "c": 8.703}}, {"method": "vdW-DF-cx", "program": "VASP 6.6.1", "values": {"volume": 17.03, "a": 5.223, "c": 8.647}}, {"method": "vdW-DF2", "program": "VASP 6.6.1", "values": {"volume": 17.77, "a": 5.293, "c": 8.79}}, {"method": "vdW-DF3-opt2", "program": "VASP 6.6.1", "values": {"volume": 17.05, "a": 5.224, "c": 8.657}}], "meta-GGAs": [{"method": "LAK", "program": "VASP 6.6.1", "values": {"volume": 17.35, "a": 5.257, "c": 8.7}}, {"method": "MS2", "program": "VASP 6.6.1", "values": {"volume": 16.92, "a": 5.21, "c": 8.636}}, {"method": "OFR2", "program": "VASP 6.6.1", "values": {"volume": 16.88, "a": 5.21, "c": 8.615}}, {"method": "revTPSS", "program": "VASP 6.6.1", "values": {"volume": 16.93, "a": 5.215, "c": 8.627}}, {"method": "r²SCAN", "program": "our DFT code", "values": {"volume": 17.08, "a": 5.232, "c": 8.645}, "vCPU_hours": 0.16, "H100_GPU_hours": 0.0015, "longest_run": "Our DFT code, r²SCAN single point with density of states (12 atoms, 144 k-points, 1,152-point k-mesh for the density of states): 15 s on 4 vCPUs (AMD EPYC)"}, {"method": "r²SCAN", "program": "VASP 6.6.1", "values": {"volume": 17.03, "a": 5.226, "c": 8.641}}, {"method": "r²SCAN", "program": "ABINIT 10.8.3", "values": {"volume": 17.1, "a": 5.232, "c": 8.657}}, {"method": "r²SCAN+D3", "program": "our DFT code", "values": {"volume": 16.84, "a": 5.208, "c": 8.603}, "vCPU_hours": 0.25, "longest_run": "Our DFT code, r²SCAN+D3 single point (12 atoms, 600 k-points): 27 s on 4 vCPUs (AMD EPYC)"}, {"method": "r²SCAN+D4", "program": "our DFT code", "values": {"volume": 16.97, "a": 5.221, "c": 8.625}, "vCPU_hours": 0.22, "longest_run": "Our DFT code, r²SCAN+D4 single point (12 atoms, 600 k-points): 29 s on 4 vCPUs (AMD EPYC)"}, {"method": "r²SCAN+rVV10", "program": "our DFT code", "values": {"volume": 16.99, "a": 5.223, "c": 8.628}, "vCPU_hours": 0.35, "longest_run": "Our DFT code, r²SCAN+rVV10 single point (12 atoms, 600 k-points): 23 s on 4 vCPUs (AMD EPYC)"}, {"method": "r²SCAN-L", "program": "VASP 6.6.1", "values": {"volume": 16.94, "a": 5.216, "c": 8.629}}, {"method": "SCAN", "program": "VASP 6.6.1", "values": {"volume": 16.91, "a": 5.208, "c": 8.642}}], "hybrid functionals": [{"method": "B3LYP", "program": "our DFT code", "values": {"volume": 17.47, "a": 5.263, "c": 8.74}, "vCPU_hours": 0.88, "H100_GPU_hours": 0.00084, "longest_run": "Our DFT code, B3LYP relaxation (12 atoms, 75 k-points, 5 steps): 3.0 min on 16 vCPUs (AMD EPYC)"}, {"method": "HSE06", "program": "our DFT code", "values": {"volume": 17.2, "a": 5.243, "c": 8.672}, "vCPU_hours": 1.1, "H100_GPU_hours": 0.00084, "longest_run": "Our DFT code, HSE06 relaxation (12 atoms, 75 k-points, 4 steps): 3.0 min on 16 vCPUs (Intel Xeon)"}, {"method": "HSE06", "program": "VASP 6.6.1", "values": {"volume": 17.09, "a": 5.243, "c": 8.615}}, {"method": "HSE06+D3", "program": "our DFT code", "values": {"volume": 16.46, "a": 5.17, "c": 8.535}, "vCPU_hours": 0.73, "longest_run": "Our DFT code, HSE06+D3 relaxation (12 atoms, 75 k-points, 7 steps): 1.9 min on 16 vCPUs (AMD EPYC)"}, {"method": "HSEsol", "program": "our DFT code", "values": {"volume": 16.89, "a": 5.213, "c": 8.615}, "vCPU_hours": 1.0, "H100_GPU_hours": 0.00084, "longest_run": "Our DFT code, HSEsol relaxation (12 atoms, 75 k-points, 5 steps): 3.5 min on 16 vCPUs (AMD EPYC)"}, {"method": "PBE0", "program": "our DFT code", "values": {"volume": 17.17, "a": 5.236, "c": 8.678}, "vCPU_hours": 0.77, "H100_GPU_hours": 0.00084, "longest_run": "Our DFT code, PBE0 relaxation (12 atoms, 75 k-points, 5 steps): 2.6 min on 16 vCPUs (AMD EPYC)"}, {"method": "r²SCAN0", "program": "our DFT code", "values": {"volume": 17.04, "a": 5.235, "c": 8.614}, "vCPU_hours": 0.91, "H100_GPU_hours": 0.00084, "longest_run": "Our DFT code, r²SCAN0 relaxation (12 atoms, 75 k-points, 6 steps): 3.1 min on 16 vCPUs (AMD EPYC)"}, {"method": "r²SCANh", "program": "our DFT code", "values": {"volume": 17.07, "a": 5.234, "c": 8.634}, "vCPU_hours": 0.44, "H100_GPU_hours": 0.00084, "longest_run": "Our DFT code, r²SCANh relaxation (12 atoms, 75 k-points, 4 steps): 78 s on 16 vCPUs (AMD EPYC)"}]}}